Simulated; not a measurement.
{"series": "Ce on Sc's site in different crystals", "what_changes": "the host, in order of its band gap", "about": "These values are gathered from the members' own records, and the series may have further members that aren't given here. A pair of members is compared in the methods that have both. The methods disagree on it if two put it in opposite orders, each by more than any stated margin, and it's otherwise too close to tell if one is within that margin. Signs are counted likewise. A percentage is null where the mean size is within the margin. Agreement between methods doesn't show that they're right.", "quantities": [{"quantity": "the donor level, at which it stops being positive, in eV below the conduction-band bottom", "methods_and_checks": ["Each member is one guest atom in a supercell at one k-point, corrected for the cell's size, and usually by a larger cell in r²SCAN, which in narrow gaps has four. With VASP its structures were searched for in PBEsol and relaxed in r²SCAN, with rVV10 where that is named. The hybrids HSE06 and DD-RSH-CAM, in our DFT code, start mainly from those and from each other's, and r²SCAN's levels are set against HSE06's band edges, so the three aren't independent. Spin–orbit coupling is left out. Where an element has several sites, members may be on different ones. A value that isn't settled is left out, and the members' own records have further doubts. On 104 measured levels r²SCAN was 14% of the gap off on average, which passed our mark. It missed on 3d metals on a site and in Ge. On 105 measured levels HSE06 was 13% of the gap off on average, which passed our mark. It missed on 3d metals on a site, on interstitials and in Ge. On 98 measured levels DD-RSH-CAM was 16% of the gap off on average, which passed our mark. It missed on 3d metals on a site, on interstitials, in Ge, on single acceptors, on interstitial hydrogen and on 3d metals. The tests of the method as it's run here weren't blind: the calculation, and our rules for which values count, were refined after results on those cases had been seen, though nothing was fitted to them. In earlier blind tests against measurement, all three passed our mark on hydrogen and missed it on single donors, and r²SCAN passed it on 3d metals and missed it on single acceptors. A level in the gap is never negative, so the tally of signs says nothing here."], "members": [{"member": "Sc2O3 (Ia-3)", "r²SCAN": 2.16, "HSE06": 2.38, "DD-RSH-CAM": 3.04}, {"member": "ScAl7N8 (Cm)", "r²SCAN": 2.13, "HSE06": 2.45, "DD-RSH-CAM": 2.45}], "agreement": {"margin": 0.05, "all methods": {"on_each_member's_sign": {"agree": 2, "disagree": 0}, "on_each_pair's_order": {"agree": 0, "disagree": 1}}, "HSE06 against r²SCAN": {"on_each_member's_sign": {"agree": 2, "disagree": 0}, "on_each_pair's_order": {"agree": 0, "disagree": 0, "too_close_to_tell": 1}, "mean_difference": 0.27, "mean_absolute_difference_as_percent_of_the_mean_size": 12.6, "mean_absolute_difference_in_changes_between_members_as_percent_of_their_mean_size": null}, "DD-RSH-CAM against r²SCAN": {"on_each_member's_sign": {"agree": 2, "disagree": 0}, "on_each_pair's_order": {"agree": 0, "disagree": 0, "too_close_to_tell": 1}, "mean_difference": 0.6, "mean_absolute_difference_as_percent_of_the_mean_size": 28.0, "mean_absolute_difference_in_changes_between_members_as_percent_of_their_mean_size": null}}}, {"quantity": "formation energy from the elements at 0 K, with the Fermi level in mid-gap, in eV", "methods_and_checks": ["The guest comes from its element at 0 K, and any atom that it replaces returns to its own, so no compound limits their chemical potentials. The Fermi level is in the middle of HSE06's gap, and each method has its own lowest charge there. The elements have r²SCAN's structures and magnetic orders in each method, but for weak moments and moves worth under 0.05 eV, and any change that r²SCAN found in a larger supercell is added in each. Unless it's noted otherwise, the r²SCAN and rev-vdW-DF2 values are VASP's, shifted by our DFT code's difference from it on single points in r²SCAN. The HSE06 value comes from the same code and supercells as its levels, with no dispersion forces. The rev-vdW-DF2 value comes from single points in VASP on r²SCAN's structures and spins, at each charge within 0.5 eV of the lowest in r²SCAN. HSE06's and rev-vdW-DF2's formation energies haven't been checked against measurements."], "members": [{"member": "Sc2O3 (Ia-3)", "note": "HSE06's value rests on elemental Ce and Sc, and a hybrid is poorly suited to a metal with partly filled d bands.", "r²SCAN": 0.81, "HSE06": 0.34, "rev-vdW-DF2": 0.97}, {"member": "ScAl7N8 (Cm)", "note": "HSE06's value rests on elemental Ce and Sc, and a hybrid is poorly suited to a metal with partly filled d bands.", "r²SCAN": 2.65, "HSE06": 2.19, "rev-vdW-DF2": 2.83}], "agreement": {"margin": 0.1, "all methods": {"on_each_member's_sign": {"agree": 2, "disagree": 0}, "on_each_pair's_order": {"agree": 1, "disagree": 0}}, "HSE06 against r²SCAN": {"on_each_member's_sign": {"agree": 2, "disagree": 0}, "on_each_pair's_order": {"agree": 1, "disagree": 0}, "mean_difference": -0.465, "mean_absolute_difference_as_percent_of_the_mean_size": 26.9, "mean_absolute_difference_in_changes_between_members_as_percent_of_their_mean_size": 0.5}, "rev-vdW-DF2 against r²SCAN": {"on_each_member's_sign": {"agree": 2, "disagree": 0}, "on_each_pair's_order": {"agree": 1, "disagree": 0}, "mean_difference": 0.17, "mean_absolute_difference_as_percent_of_the_mean_size": 9.8, "mean_absolute_difference_in_changes_between_members_as_percent_of_their_mean_size": 1.1}}}]}